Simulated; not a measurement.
{"formula": "Rb3TeO3F3", "space_group": "R3", "property": "refractive index and optical absorption", "method": {"name": "r²SCAN by independent particles, moved to HSE06's gap, without excitons, local fields, phonons or spin–orbit coupling", "program": "dft", "known_error": "In our tests on 54 crystals with direct gaps over 1.2 eV, it missed the refractive index measured below the gap by 3% on average, while Abbe numbers were about a quarter too high, and absorption near the edge was often only half the measured."}, "notes": ["If p, d or f levels of Te form a band edge, spin–orbit coupling mixes them, which can brighten a weak or forbidden transition, though not one that parity forbids, and can shrink the spread between polarisations.", "The remaining notes are on the crystal's structure and ground state.", "The gap in r²SCAN is typically 20 to 30% too narrow, by our tests."], "values": {"refractive_index_at_long_wavelengths": 1.57, "electronic_permittivity": 2.46, "refractive_index_at_589_nm": 1.58, "refractive_index_at_589_nm_by_polarisation": {"across c": 1.59, "along c": 1.57}, "birefringence_at_long_wavelengths": 0.014, "birefringence_at_589_nm": 0.015, "abbe_number": 51, "onset_of_direct_absorption_at_1_per_μm_eV": 5.0, "onset_above_band_gap_eV": 0.33, "onset_of_direct_absorption_at_10_per_μm_eV": 5.96, "direct_absorption_at_589_nm_per_μm": 0, "efficiency_of_an_ideal_solar_cell_0.5_μm_thick_by_direct_absorption_percent": 0.0}, "structure": {"cell": {"a": 6.51, "c": 15.574}, "sites": [["Rb", "3a", 0, 0, 0], ["Rb", "3a", 0, 0, 0.2403], ["Rb", "3a", 0, 0, 0.4968], ["Te", "3a", 0, 0, 0.7537], ["O", "9b", 0.0477, 0.4659, 0.4711], ["F", "9b", 0.1547, 0.7396, 0.3303]], "relaxed_in": "r²SCAN", "starting_structure": "a calculated one from the Open Quantum Materials Database"}, "ground_state": {"method": "r²SCAN", "program": "dft", "energy_above_hull_meV_per_atom": 0, "magnetic_order": "none"}, "notes_on_the_results": {"notes": ["Every transition is moved up by 1.16 eV, which makes the least direct gap 4.67 eV, as in HSE06. That is also its band gap.", "The transition across r²SCAN's least direct gap, at Γ, is forbidden or nearly so: its Kane energy 2|p|²/m is under 0.01 eV. The first transition at that point whose mean Kane energy is 1 eV or more lies 0.78 eV higher.", "Direct absorption that is under 1 per μm, but can still matter in a thick piece, begins at the least direct gap of 4.67 eV.", "Some polarisation reaches 1 per μm at 4.91 eV, and at 5.57 eV all of them do, a spread of 0.66 eV. By axis, it is first reached at 4.91 eV across c and 5.57 eV along c.", "Up to 12 eV, the mean ε₂, smoothed by 0.1 eV, has 5 peaks, of which the lowest in energy and the most prominent are 1.5 at 6.2 eV, 1.0 at 7.5 eV, 2.5 at 9.2 eV and 3.9 at 10.5 eV.", "The onsets share the error of HSE06's gap. In our tests on crystals other than halides to which it gave 4 to 6 eV, HSE06 missed 14 measured band gaps by 0.4 eV on average, nearly always too narrow, and 28 edges of absorption by as much, either way."]}, "run_times": {"this_property": ["HSE06 single point with band energies (10 atoms, 3×3×3 k-mesh, bands at 3 k-points): 21 s on 16 vCPUs (Intel Xeon).", "r²SCAN single point with independent-particle optics (10 atoms, 98 k-points, 79 bands, k·p interpolation between the k-points): 34 s on 4 vCPUs (Intel Xeon).", "r²SCAN single point with independent-particle optics (10 atoms, 98 k-points, 1 k-point for the optics, 21 empty bands): 15 s on 4 vCPUs (Intel Xeon).", "Together these used 8.9 vCPU-minutes."]}}